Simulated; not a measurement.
{"formula": "MgRh3Zn4", "space_group": "P4/mmm", "property": "electric field gradients and quadrupole couplings", "method": {"name": "r²SCAN", "program": "dft", "known_error": "In our tests on 74 crystals, 83 quadrupole couplings of various elements lay typically 10% from the measured ones, and within 25% four times in five, though small ones can be far off."}, "notes": ["The gradients are for atoms at rest. Vzz is the tensor's principal value of largest size. A coupling is the size of eQVzz/h, for the isotope's tabulated quadrupole moment Q (Stone, IAEA, INDC(NDS)-0833, 2021). A site's number counts its element's sites in the structure's order."], "caution": "Some of these results are doubtful; see the notes after them.", "structure": {"cell": {"a": 4.257, "c": 6.102}, "sites": [["Mg", "1a", 0, 0, 0], ["Rh", "1b", 0, 0, 0.5], ["Rh", "1c", 0.5, 0.5, 0], ["Rh", "1d", 0.5, 0.5, 0.5], ["Zn", "4i", 0, 0.5, 0.2659]], "relaxed_in": "r²SCAN", "starting_structure": "a calculated one from the Alexandria database"}, "values": {"sites": {"Mg": {"Vzz_1e21_V_per_m2": 0.25, "asymmetry": 0.0, "isotope": "25Mg", "quadrupole_coupling_size_MHz": 1.19, "highest_NQR_line_MHz": 0.357}, "Rh1": {"Vzz_1e21_V_per_m2": 5.48, "asymmetry": 0.0}, "Rh2": {"Vzz_1e21_V_per_m2": -4.33, "asymmetry": 0.0}, "Rh3": {"Vzz_1e21_V_per_m2": 0.99, "asymmetry": 0.0}, "Zn": {"Vzz_1e21_V_per_m2": -2.45, "asymmetry": 0.82, "Vzz_axis": "at right angles to c", "isotope": "67Zn", "quadrupole_coupling_size_MHz": 7.23, "highest_NQR_line_MHz": 1.97}}}, "ground_state": {"method": "r²SCAN", "program": "dft", "energy_above_hull_meV_per_atom": 6, "magnetic_order": "none"}, "notes_on_the_results": {"notes": ["At Mg, Rh1, Rh2 and Rh3, a coarser mesh of k-points may change the gradient by up to a quarter, or by 0.04 × 10²¹ V/m² where it is small.", "Where the asymmetry is near 1, Vzz's sign and axis say little."]}, "run_times": {"this_property": ["r²SCAN single point with electric field gradients (8 atoms, 3,528 k-points): 14 s on 16 vCPUs (AMD EPYC).", "r²SCAN single point with electric field gradients (8 atoms, 1,694 k-points): 24 s on 4 vCPUs (AMD EPYC).", "Together these used 5.3 vCPU-minutes."]}}